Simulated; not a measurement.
{"formula": "AgCuGe2Te4", "space_group": "Fmm2", "property": "optical response and colour of a metal", "method": {"name": "r²SCAN+rVV10", "program": "dft", "known_error": "In our tests on 21 metals, its reflectance near 633 nm missed the measured one by 4 percentage points in the median, but by 19 to 28 in copper, TiN and AuAl₂, and in an earlier test by 38 in VN."}, "notes": ["The spectrum is that of independent particles, without local fields or spin–orbit coupling. The free electrons' damping isn't calculated, but taken as 0.1 eV. The transitions between bands are smeared by 0.1 eV, and their lifetimes, which would smooth peaks and dips, are left out.", "A reflectance is a flat surface's at normal incidence, and the colour is that of its mirror reflection in daylight. They and ε are means over polarisations. The film is free-standing and has that mean ε, and the sunlight is AM1.5G. The sphere is far smaller than the wavelength, and a value for a range is a mean over photon energy. The dip is the lowest clear local minimum from 390 to 750 nm, and its place is only rough.", "The lowest plasmon is taken as the first energy at which ε₁ rises through zero with an ε₂ under 2, or under 5 if that zero is sharp. The strongest peak of energy loss can lie far higher. Over 8 eV ε₁ often grazes zero, so the plasmon can be many eV wide, and another zero could have counted. Its energy hasn't been tested against measurement.", "The remaining notes are on the crystal's structure and ground state.", "r²SCAN+rVV10 puts Cu's and Ag's filled d levels too high, so such a compound's gap is typically 0.6 to 1.1 eV too narrow, and can close."], "caution": "Some of these results are doubtful; see the notes after them.", "structure": {"cell": {"a": 8.395, "b": 9.968, "c": 10.892}, "sites": [["Ag", "4a", 0, 0, 0], ["Cu", "4a", 0, 0, 0.4897], ["Ge", "8b", 0.25, 0.25, 0.2517], ["Te", "8c", 0, 0.2349, 0.5928], ["Te", "8d", 0.2388, 0, 0.3453]], "relaxed_in": "r²SCAN+rVV10", "starting_structure": "a calculated one from the Alexandria database"}, "values": {"unscreened_plasma_energy_of_free_electrons_eV": 2.95, "least_unscreened_plasma_energy_over_polarisations_eV": 1.1, "polarisation_of_plasmon_and_onset": "along b", "lowest_plasmon_eV": 14.79, "interband_onset_eV": null, "reflectance_percent": {"450 nm": 36, "550 nm": 34, "633 nm": 35, "650 nm": 34}, "permittivity_at_633_nm": {"ε1": 7.0, "ε2": 6.2}, "dip_in_reflectance": {"wavelength_nm": 530, "reflectance_percent": 33}, "interband_ε2": {"0.5 eV": 6.8, "0.75 eV": 6.0, "1 eV": 7.2, "1.25 eV": 8.0, "1.5 eV": 7.4, "2 eV": 6.1, "3 eV": 11, "5 eV": 9.6}, "colour_CIELAB": {"L*": 65, "a*": 2, "b*": -2, "C*": 3}, "sunlight_absorbed_by_an_opaque_piece_percent": 61, "daylight_through_a_10_nm_film_percent": 51, "width_of_hyperbolic_range_eV": 0.76, "absorption_of_a_small_sphere_in_water_um2_per_um3": {"400 to 700 nm": 10, "700 to 1350 nm": 6.0}, "mean_interband_ε2_from_800_to_2500_nm": 7.1}, "ground_state": {"method": "r²SCAN+rVV10", "program": "dft", "energy_above_hull_meV_per_atom": 81, "magnetic_order": "none"}, "notes_on_the_results": {"notes": ["The free electrons' plasma energy is 2.95 eV (1.4 along a, 4.8 along b and 1.1 along c). The plasmon is given for light polarised along b, where the crystal conducts best. That polarisation's ε₁ first rises through zero at 1.86 eV, but with an ε₂ of 11 that is too damped to count as a plasmon. The lowest zero that is sharp, or has little loss, is the plasmon at 14.79 eV.", "Up to 8 eV, the mean ε₂ of the transitions between bands has local peaks of 8.2 at 1.3 eV and 12 at 3.9 eV. For light polarised along b, the ε₂ of the transitions between bands is already over 1 at 0.3 eV, the lowest energy that is looked at, so no onset is given. A clear window, in which it stays under 1 just above the plasmon, is looked for only where the plasmon lies under 5 eV.", "At 633 nm, by axis, ε is 11 + 3.0i along a, −0.11 + 11i along b and 10 + 4.1i along c. Depending on the polarisation, it reflects 30% along a, 45% along b and 29% along c, a contrast of 15 points by the unrounded values.", "The absorption of a small sphere of it in water has no strong, clear peak between 0.5 and 5 eV, but rises to 52 μm² per μm³ by 5 eV. The sphere's plasmon needs ε₁ near −3.5 and a small ε₂.", "From 0.34 eV to 1.10 eV the crystal is hyperbolic: ε₁ is negative for one polarisation and positive for another, and in both larger in size than ε₂. The loss matters least at 0.58 eV, where ε is 6.9 + 6.8i along a, −78 + 21i along b and 11 + 3.3i along c. Its lower end is set by the positive ε₁, and just beyond it ε is 4.1 + 4.6i along c. Its upper end is set by the negative ε₁, and just beyond it ε is −11 + 12i along b.", "Its free electrons move almost only along one direction. Such a metal often opens a gap by a Peierls distortion, which needs a larger cell or less symmetry than the relaxation allows."]}, "run_times": {"this_property": ["r²SCAN+rVV10 single point with independent-particle optics (8 atoms, 288 k-points, 144-point k-mesh for the optics, 129 bands, k·p interpolation between the k-points): 2.2 min on 4 vCPUs (AMD EPYC)."]}}